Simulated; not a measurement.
{"formula": "Tl3CuNb2Se12", "space_group": "P2_1/c", "property": "relaxed structure and ground state", "method": {"name": "r²SCAN+D3", "program": "dft", "in_general": "The crystal is relaxed with density functional theory in a plane-wave PAW code, using r²SCAN+D3, with spin. That is r²SCAN, a meta-GGA functional, with the D3(BJ) correction for dispersion forces. DFT starts from a learned potential's guess (PET-MAD or PET-OMat) where that lies near the starting structure, and from the starting structure too where the guess goes far. A few collinear magnetic orders are tried wherever a moment survives, and the relaxation keeps the starting symmetry unless such an order lowers it. All this is at 0 K, for perfectly ordered crystals, without zero-point energy, spin–orbit coupling or a Hubbard U. D3 adds an attraction between pairs of atoms, whose strength goes by their elements and their numbers of neighbours. It is used with Becke–Johnson damping and without its three-body term. D4 has one, but its pair terms differ too, since they depend on charges and have other fitted numbers. In the binding between layers, chains or molecules, that difference outweighed the triples in about half of 38 crystals that we compared. For some elements the pairs' strength can change abruptly with the number of neighbours, which put steps of up to 75 meV per atom in the energies of their measured crystals as we scaled the cells. Such steps turned up with Cr, Mn, Fe, Co, Ni, Ge, Mo, Tc, Ru, Pd, In, Sn, W, Re, Tl and Pb, though seldom with some of them.", "caveats": ["Spin–orbit coupling, which is left out, may narrow this gap. In our tests on 202 insulators with thallium, pooled over methods from PBE and r²SCAN to hybrids and G₀W₀, it took 0.15 eV off the gap in the median, and up to 1.0."]}, "notes": ["The dispersion term of r²SCAN+D3 can change abruptly with an atom's number of neighbours. As we scaled measured crystals' cells, this put steps of up to 6 meV per atom in the energies of some with Tl. We didn't check this crystal or its elements' references for such a step. One could make its cell and energy wrong."], "caution": "Some of these results are doubtful; see the notes after them.", "values": {"volume_Å3_per_atom": 26.69, "density_g_per_cm3": 6.26, "formation_energy_eV_per_atom": -0.527, "band_gap_eV": 1.2, "least_direct_gap_eV": 1.2, "magnetic_order": "none"}, "structure": {"cell": {"a": 9.614, "b": 13.313, "c": 16.989, "beta": 117.89}, "sites": [["Tl", "4e", 0.1094, 0.0912, 0.2345], ["Tl", "4e", 0.2427, 0.5784, 0.9952], ["Tl", "4e", 0.3275, 0.1149, 0.8499], ["Cu", "4e", 0.106, 0.1888, 0.4284], ["Nb", "4e", 0.2168, 0.7257, 0.2207], ["Nb", "4e", 0.4073, 0.2233, 0.5841], ["Se", "4e", 0.0048, 0.6405, 0.6303], ["Se", "4e", 0.0013, 0.1115, 0.0169], ["Se", "4e", 0.0627, 0.706, 0.7982], ["Se", "4e", 0.083, 0.5655, 0.1583], ["Se", "4e", 0.1275, 0.2295, 0.5734], ["Se", "4e", 0.3331, 0.7207, 0.6192], ["Se", "4e", 0.3525, 0.6597, 0.3937], ["Se", "4e", 0.3641, 0.602, 0.8234], ["Se", "4e", 0.3584, 0.1585, 0.4386], ["Se", "4e", 0.3938, 0.0845, 0.0647], ["Se", "4e", 0.3885, 0.0664, 0.6693], ["Se", "4e", 0.4963, 0.6789, 0.2453]], "relaxed_in": "r²SCAN+D3", "starting_structure": "a measured one from the Crystallography Open Database", "before_relaxation": {"space_group": "P2_1/c", "cell": {"a": 9.575, "b": 13.172, "c": 16.83, "beta": 117.73}, "sites": [["Tl", "4e", 0.1076, 0.0904, 0.2336], ["Tl", "4e", 0.2391, 0.5797, 0.9969], ["Tl", "4e", 0.3253, 0.1179, 0.85], ["Cu", "4e", 0.1068, 0.1846, 0.4272], ["Nb", "4e", 0.2169, 0.7251, 0.2229], ["Nb", "4e", 0.4102, 0.222, 0.5837], ["Se", "4e", 0.0029, 0.6411, 0.6298], ["Se", "4e", 0.0041, 0.1147, 0.0177], ["Se", "4e", 0.0619, 0.7072, 0.8011], ["Se", "4e", 0.0881, 0.562, 0.1612], ["Se", "4e", 0.1307, 0.2258, 0.575], ["Se", "4e", 0.3333, 0.7203, 0.6204], ["Se", "4e", 0.3531, 0.6585, 0.3968], ["Se", "4e", 0.3597, 0.6012, 0.8231], ["Se", "4e", 0.3629, 0.1553, 0.4382], ["Se", "4e", 0.3916, 0.0844, 0.0617], ["Se", "4e", 0.3942, 0.0644, 0.6711], ["Se", "4e", 0.4973, 0.6792, 0.247]]}}, "measured": ["Measured at 175 K: a = 9.575 Å, b = 13.172 Å, c = 16.830 Å and β = 117.73° (McGuire et al., Chemistry of Materials, 2005; COD 4000525). The relaxed volume is 2.3% larger. In the measured cell, the relaxed fractional coordinates put every atom within 0.07 Å of its measured place."], "notes_on_the_results": {"notes": ["Relaxed Tl₃CuNb₂Se₁₂: space group P2_1/c, 72 atoms in the primitive cell, 26.69 Å³ per atom, 6.26 g/cm³", "Neighbours: Tl1 has 6 Se at 3.08 to 3.46 Å [1 more Se at 3.70 Å]. Tl2 has 9 Se at 3.25 to 3.77 Å and 1 Cu at 3.78 Å [1 more Se at 4.01 Å]. Tl3 has 11 Se at 3.32 to 4.03 Å [1 more Se at 4.43 Å]. Cu has 4 Se at 2.38 to 2.51 Å and 2 Nb at 2.90 and 2.99 Å [CuSe₄ tetrahedron, angles 91 to 117°]. Nb1 and Nb2 have 7 Se at 2.45 to 2.91 Å and 1 Cu at 2.90 to 2.99 Å [distorted NbSe₇ pentagonal bipyramid]. Se1 has 2 Se at 2.50 and 2.78 Å, 1 Cu at 2.51 Å, 1 Nb at 2.60 Å and 2 Tl at 3.38 and 3.46 Å. Se2 has 3 Se (1 at 2.40, 1 at 2.50 and 1 at 3.02 Å, the nearest two 92° apart) and 1 Tl at 3.35 Å. Se3 has 1 Nb at 2.57 Å, 3 Se (1 at 2.78 and 2 at 3.06 Å) and 3 Tl (1 at 3.08, 1 at 3.41 and 1 at 3.61 Å). Se4 has 1 Cu at 2.38 Å, 1 Nb at 2.46 Å (Cu–Se–Nb 76°) and 4 Tl (1 at 3.16 and 3 at 3.56 to 3.84 Å). Se5 has 1 Se at 2.40 Å, 1 Cu at 2.43 Å, 1 Nb at 2.61 Å and 2 Tl at 3.70 and 3.77 Å. Se6, Se10 and Se11 have 1 Se at 2.37 to 2.42 Å, 1 Nb at 2.56 to 2.60 Å (Se–Se–Nb 63 to 64°) and 2 Tl at 3.25 to 3.56 Å. Se7 has 2 Se at 2.42 and 3.06 Å, 2 Nb at 2.66 and 2.74 Å and 1 Tl at 3.72 Å. Se8 has 2 Se at 2.37 and 3.06 Å, 2 Nb at 2.58 and 2.83 Å and 2 Tl at 3.38 and 3.63 Å. Se9 has 1 Cu at 2.39 Å, 1 Nb at 2.45 Å (Cu–Se–Nb 74°) and 4 Tl at 3.28 to 3.62 Å. Se12 has 1 Se at 2.39 Å, 2 Nb at 2.60 and 2.91 Å and 3 Tl (1 at 3.82, 1 at 3.95 and 1 at 4.01 Å). The shortest Tl–Cu distance is 3.56 Å, Nb–Nb 3.65 Å and Tl–Nb 3.98 Å.", "DFT ends in this structure both from the starting structure and from a learned potential's guess.", "Formation energy: −0.527 eV per atom, from hcp Tl (space group P6_3/mmc), fcc Cu (space group Fm-3m), bcc Nb (space group Im-3m) and trigonal Se (space group P3_121).", "D3's coefficients for Tl aren't steady in this crystal. As its lengths go from 85% to 102%, their change moves D3's energy by 8.3 meV per atom, by the program s-dftd3. In our tests of HSE06+D3, crystals in which it moved by over 8 meV per atom typically came out 2% larger in volume than in r²SCAN+rVV10, and others 3% smaller. So this cell and its energy may be false.", "Magnetism: no moments survive from a start with parallel spins.", "Band gap (r²SCAN+D3): 1.20 eV, direct, at Γ. The valence bands are as high at a point near k = (0.29, 0, −0.67), to within 0.01 eV. The conduction bands are as low at a point near k = (0.5, 0.45, 0), to within 0.01 eV. Spin–orbit coupling, which is left out, may narrow this gap. In our tests on 202 insulators with thallium, pooled over methods from PBE and r²SCAN to hybrids and G₀W₀, it took 0.15 eV off the gap in the median, and up to 1.0. Here k is in the reciprocal axes of the conventional cell."], "on_the_method": {"caveats": ["D3's coefficients for Tl aren't steady in this crystal. As its lengths go from 85% to 102%, their change moves D3's energy by 8.3 meV per atom, by the program s-dftd3. In our tests of HSE06+D3, crystals in which it moved by over 8 meV per atom typically came out 2% larger in volume than in r²SCAN+rVV10, and others 3% smaller. So this cell and its energy may be false.", "D3's coefficients change steeply with this crystal's size, which may have given it a false cell, energy, modulus or magnetic order."]}}, "run_times": {"this_calculation": ["The learned potential PET-MAD, first guess at the structure, which DFT may not use (72 atoms): 20 s on 4 vCPUs (Intel Xeon).", "r²SCAN+D3 single point, 2 runs (72 atoms, 6 k-points, spin-polarised): 57 to 92 s each on 16 vCPUs.", "r²SCAN+D3 relaxation, 3 runs (72 atoms): from 1.7 min (4 k-points, 7 steps) to 3.7 min (24 k-points, 5 steps) on 16 vCPUs, summing to 8.4 min.", "r²SCAN+D3 single point with band energies, 4 runs (72 atoms, 6 k-points): from 62 s (bands at 10 k-points) to 4.0 min (bands at 37 k-points) on 16 vCPUs, summing to 11 min.", "s-dftd3, D3 dispersion energies at several volumes (72 atoms): 1 s on 4 vCPUs (Intel Xeon).", "Together these used 5.9 vCPU-hours."]}}